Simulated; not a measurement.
{"formula": "BaSm2NiO5", "space_group": "Immm", "property": "effective masses", "method": {"name": "r²SCAN+U without spin–orbit coupling or phonons, as the bare bands' conductivity masses, averaged over each edge's carriers at 300 K", "program": "Our DFT code and BoltzTraP2 26.3.1", "known_error": "We have no test on magnets, whose masses depend strongly on the functional and the U."}, "notes": ["A carrier's mass is the harmonic mean over directions.", "The distance to the next band is the least at one k-point, among the states within 0.1 eV of the edge.", "The masses are averaged over magnetic domains.", "Real 4f levels, which are left out, can lie within the gap, and then take the place of a band edge.", "The moments are held in their order, which a real crystal may have lost at 300 K. Another order, even of nearly the same energy, can halve or double a heavy mass.", "These masses can depend strongly on the U, and with the same U two codes differed by a quarter in one of our tests. Real carriers in such a crystal may hop as small polarons, which are left out.", "The remaining notes are on the crystal's structure and ground state.", "Sm is calculated as trivalent, with its 4f electrons held in the core, so their moment and levels are left out. Its PAW file is pslibrary's, regenerated with an added f projector that was set by agreement with VASP.", "Sm's empty 4f level may really lie below the conduction band, and narrow the gap.", "In our tests on oxides of divalent Mn or Ni, the gap in r²SCAN with a U was mostly too narrow, by up to 1.8 eV.", "r²SCAN+U can choose the wrong magnetic order, or give one to a crystal that really has none."], "structure": {"cell": {"a": 3.809, "b": 5.869, "c": 11.584}, "sites": [["Ba", "2a", 0, 0, 0], ["Sm", "4j", 0.5, 0, 0.2974], ["Ni", "2c", 0.5, 0.5, 0], ["O", "2d", 0.5, 0, 0.5], ["O", "8l", 0, 0.2409, 0.3538]], "relaxed_in": "r²SCAN+U (U = 2.4 eV on Ni)", "starting_structure": "a measured one from the Crystallography Open Database"}, "values": {"electron_mass_mₑ": 0.85, "electron_masses_by_direction_mₑ": {"along c": 0.57, "along b": 0.91, "along a": 1.5}, "electron_density_of_states_mass_mₑ": 0.87, "effective_density_of_conduction_states_at_300_K_per_cm3": 2e+19, "distance_to_the_next_conduction_band_of_its_spin_eV": 0.87, "hole_mass_mₑ": 1.8, "hole_masses_by_direction_mₑ": {"along a": 0.76, "along c": 4.1, "along b": 12}, "hole_density_of_states_mass_mₑ": 4.0, "effective_density_of_valence_states_at_300_K_per_cm3": 2e+20, "distance_to_the_next_valence_band_of_its_spin_eV": 0.27}, "ground_state": {"method": "r²SCAN+U", "program": "our DFT code", "energy_above_hull_meV_per_atom": 0, "magnetic_order_without_4f_moments": "antiferromagnetic"}, "notes_on_the_results": {"notes": ["The magnetic cell is twice as large as the crystal's primitive cell. That folds the bands, so the next band can be the same one, brought from another wavevector."]}, "run_times": {"this_property": ["Our DFT code, r²SCAN+U single point with band energies, 5 runs (18 atoms, 160 k-points, spin-polarised): from 28 s (bands at 68 k-points) to 67 s (bands at 265 k-points) on 16 vCPUs (AMD EPYC), summing to 4.2 min.", "BoltzTraP2, band interpolation and Boltzmann transport (18 atoms, 10 bands, 586 irreducible k-points): 9 s on 4 vCPUs (AMD EPYC).", "Together these used 68 vCPU-minutes."]}}